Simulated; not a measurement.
{"formula": "KCa4(BO3)3", "space_group": "Ama2", "property": "electronic permittivity and Born charges", "method": {"name": "HSE06 perturbation theory, with the ions held, on the structure from r²SCAN", "program": "dft", "known_error": "In our tests of HSE06 on 19 crystals without moments, the electronic permittivity was typically 2% from the measured one, and at worst 35% too low."}, "notes": ["The indices and the reflectance, at normal incidence, hold well below the gap and above the vibrations, and the polarisability is by Clausius and Mossotti's relation. A single permittivity is a mean over directions, and the single index and the reflectance follow from the mean electronic permittivity. The principal indices are listed lowest first, and the birefringence is their spread.", "Tensors have x along a and y in the plane of a and b, and a Born tensor is that of the atom at its site's listed position, with a row for each direction of the field. An element's sites are numbered in the structure's order.", "The structure's stability wasn't tested in HSE06.", "The remaining notes are on the crystal's structure and ground state.", "The gap in r²SCAN is typically 20 to 30% too narrow, by our tests."], "structure": {"cell": {"a": 10.602, "b": 11.477, "c": 6.508}, "sites": [["K", "4b", 0.25, 0.0812, 0.0005], ["Ca", "4a", 0, 0, 0.469], ["Ca", "4b", 0.25, 0.3468, 0.2413], ["Ca", "8c", 0.0288, 0.2866, 0.6102], ["B", "4a", 0, 0, 0.8963], ["B", "4b", 0.25, 0.1211, 0.4438], ["B", "4b", 0.25, 0.3267, 0.8184], ["O", "4a", 0, 0, 0.1063], ["O", "4b", 0.25, 0.0342, 0.586], ["O", "4b", 0.25, 0.3523, 0.6134], ["O", "8c", 0.0264, 0.3983, 0.2909], ["O", "8c", 0.1376, 0.1657, 0.3636], ["O", "8c", 0.1379, 0.3087, 0.924]], "relaxed_in": "r²SCAN", "starting_structure": "a measured one from the Crystallography Open Database"}, "values": {"electronic_permittivity": 2.89, "refractive_index": 1.7, "principal_refractive_indices": [1.685, 1.691, 1.721], "birefringence": 0.037, "reflectance_below_the_gap": 0.067, "electronic_polarisability_Å3_per_formula_unit": 18.2, "electronic_permittivity_tensor": [[2.86, 0, 0], [0, 2.84, 0], [0, 0, 2.96]], "born_charges_e": [{"site": "K", "mean": 1.19, "tensor": [[1.17, 0, 0], [0, 1.18, -0.02], [0, -0.02, 1.22]]}, {"site": "Ca1", "mean": 2.44, "tensor": [[2.41, 0.06, 0], [0.14, 2.29, 0], [0, 0, 2.61]]}, {"site": "Ca2", "mean": 2.44, "tensor": [[2.26, 0, 0], [0, 2.39, -0.25], [0, -0.26, 2.67]]}, {"site": "Ca3", "mean": 2.43, "tensor": [[2.46, 0.07, 0], [0.06, 2.43, 0], [0.03, -0.01, 2.4]]}, {"site": "B1", "mean": 1.93, "tensor": [[0.65, -0.59, 0], [-0.5, 2.48, 0], [0, 0, 2.66]]}, {"site": "B2", "mean": 1.99, "tensor": [[2.59, 0, 0], [0, 1.85, -1.14], [0, -1.02, 1.53]]}, {"site": "B3", "mean": 1.98, "tensor": [[2.59, 0, 0], [0, 0.7, -0.32], [0, -0.44, 2.65]]}, {"site": "O1", "mean": -1.83, "tensor": [[-1.15, 0.09, 0], [0.08, -1.72, 0], [0, 0, -2.62]]}, {"site": "O2", "mean": -1.84, "tensor": [[-1.56, 0, 0], [0, -2.14, 0.75], [0, 0.72, -1.81]]}, {"site": "O3", "mean": -1.83, "tensor": [[-1.68, 0, 0], [0, -1.25, 0.21], [0, 0.26, -2.56]]}, {"site": "O4", "mean": -1.87, "tensor": [[-1.37, 0.3, 0.11], [0.27, -2.28, -0.31], [0.11, -0.32, -1.97]]}, {"site": "O5", "mean": -1.9, "tensor": [[-2.36, 0.27, -0.26], [0.27, -1.73, 0.28], [-0.29, 0.23, -1.61]]}, {"site": "O6", "mean": -1.89, "tensor": [[-2.37, -0.17, 0.32], [-0.17, -1.32, 0.07], [0.33, 0.12, -1.99]]}]}, "ground_state": {"method": "r²SCAN", "program": "dft", "energy_above_hull_meV_per_atom": 0, "magnetic_order": "none"}, "run_times": {"this_property": ["HSE06 single point (34 atoms, 12 k-points): 56 s on 16 vCPUs (Intel Xeon).", "HSE06 DFPT permittivity and Born charges with their ground state (34 atoms, 12 k-points, further k-points of its own for the field's response): 2.0 min on 16 vCPUs (Intel Xeon).", "Together these used 48 vCPU-minutes."]}}